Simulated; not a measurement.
{"formula": "NbVNi6", "space_group": "Pmm2", "property": "electric field gradients and quadrupole couplings", "method": {"name": "r²SCAN", "program": "our DFT code", "known_error": "In our tests on 74 crystals, 83 quadrupole couplings of various elements lay typically 10% from the measured ones, and within 25% four times in five, though small ones can be far off."}, "notes": ["The gradients are for atoms at rest. Vzz is the tensor's principal value of largest size. A coupling is the size of eQVzz/h, for the isotope's tabulated quadrupole moment Q (Stone, IAEA, INDC(NDS)-0833, 2021). A site's number counts its element's sites in the structure's order.", "The gradient at Ni1, Ni2, Ni3 and Ni4 is less sure than the known error says. In our repeats of gradients over 0.3 × 10²¹ V/m² that passed our other checks, our DFT code's and VASP's sizes differed by over a quarter at 17 of 48 sites of Ni and 12 of 44 of Ir, against 4% of all others."], "caution": "Some of these results are doubtful; see the notes after them.", "values": {"sites": {"Nb": {"Vzz_1e21_V_per_m2": 3.22, "asymmetry": 0.07, "Vzz_axis": "along b (towards a neighbouring Ni)", "isotope": "93Nb", "quadrupole_coupling_size_MHz": 24.9, "highest_NQR_line_MHz": 4.15}, "V": {"Vzz_1e21_V_per_m2": 2.04, "asymmetry": 0.36, "isotope": "51V", "quadrupole_coupling_size_MHz": 2.57, "highest_NQR_line_MHz": 0.543}, "Ni1": {"Vzz_1e21_V_per_m2": 6.39, "asymmetry": 0.52, "isotope": "61Ni", "quadrupole_coupling_size_MHz": 25.0, "highest_NQR_line_MHz": 13.1}, "Ni2": {"Vzz_1e21_V_per_m2": 3.75, "asymmetry": 0.14, "isotope": "61Ni", "quadrupole_coupling_size_MHz": 14.7, "highest_NQR_line_MHz": 7.38}, "Ni3": {"Vzz_1e21_V_per_m2": 0.53, "asymmetry": 0.85, "isotope": "61Ni", "quadrupole_coupling_size_MHz": 2.09, "highest_NQR_line_MHz": 1.17}, "Ni4": {"Vzz_1e21_V_per_m2": 0.92, "asymmetry": 0.55, "isotope": "61Ni", "quadrupole_coupling_size_MHz": 3.59, "highest_NQR_line_MHz": 1.88}}}, "structure": {"cell": {"a": 4.138, "b": 5.009, "c": 4.426}, "sites": [["Nb", "1a", 0, 0, 0], ["V", "1d", 0.5, 0.5, 0.3052], ["Ni", "1b", 0, 0.5, 0.9891], ["Ni", "1c", 0.5, 0, 0.3413], ["Ni", "2g", 0, 0.2569, 0.493], ["Ni", "2h", 0.5, 0.2587, 0.8143]], "relaxed_in": "r²SCAN", "starting_structure": "a calculated one from the Alexandria database"}, "ground_state": {"method": "r²SCAN", "program": "our DFT code", "energy_above_hull_meV_per_atom": 16, "magnetic_order": "none"}, "notes_on_the_results": {"notes": ["By Löwdin's projections, Nb's d orbitals hold 4.53 electrons, and dxy + dx²−y² − (dxz + dyz)/2 − dz² is +0.06, with z along the axis of Vzz. These counts move charge from anions to cations, so they compare only between sites with like neighbours, and to about 0.03 electron. A positive imbalance makes Vzz more positive, but uneven p orbitals, which aren't counted, often outweigh it.", "At V, Ni1, Ni2, Ni3 and Ni4, a coarser mesh of k-points may change the gradient by up to a quarter, or by 0.04 × 10²¹ V/m² where it is small.", "Where the asymmetry is near 1, Vzz's sign and axis say little."]}, "run_times": {"this_property": ["Our DFT code, r²SCAN single point with electric field gradients, 2 runs (8 atoms): 31 s (1,980 k-points) and 66 s (4,320 k-points) on 16 vCPUs (AMD EPYC).", "Our DFT code, r²SCAN single point (8 atoms, 896 k-points): 69 s on 4 vCPUs (AMD EPYC).", "Together these used 30 vCPU-minutes."]}}